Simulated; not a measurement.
{"formula": "Pd2AuSi4", "space_group": "R-3m", "property": "relaxed structure and formation energy", "method": {"name": "r²SCAN", "program": "dft", "known_error": "On alloys and other crystals with few anions or none in our tests, it missed measured formation enthalpies by 0.05 eV per atom and volumes by 1.5% on average. Its competing phases and elements may have used any of our builds. Put on one zero, their energies agreed within 0.13 meV per atom in nine of ten, but about one magnetic run in fifty ended in another state."}, "notes": ["The values with spin–orbit coupling rest on a further run, with no atom moved. All the others leave it out.", "The hull is built from a list of measured and predicted phases of these elements, in the same method. Most of those were relaxed by a learned potential and then loosely by DFT, which in a few left the potential's cell as it was.", "In our tests the cohesive energies of 22 transition metals missed by 0.4 eV per atom on average, and a compound carries its elements' errors in proportion.", "The states at the Fermi level are averaged over about 0.1 eV.", "A label such as Si1 counts that element's sites, in the structure's order.", "The formation energy is relative to fcc Pd (ferromagnetic in r²SCAN, unlike the real metal; the moments lower that metal by about 10 meV per Pd atom), fcc Au and diamond Si.", "Our list of phases has no other structure of this formula, so none was compared."], "values": {"formation_energy_eV_per_atom": -0.144, "energy_above_hull_meV_per_atom": 152, "cohesive_energy_eV_per_atom": 4.47, "band_gap_eV": 0.0, "states_at_fermi_level_per_eV_per_atom": 0.27, "unenhanced_sommerfeld_coefficient_mJ_per_K2_per_mol_of_atoms": 0.63, "density_g_per_cm3": 7.57, "volume_Å3_per_atom": 16.35, "magnetic_order": "none", "formation_energy_with_spin_orbit_eV_per_atom": -0.154, "band_gap_with_spin_orbit_eV": 0.0, "states_at_fermi_level_with_spin_orbit_per_eV_per_atom": 0.26, "dimensions_of_bonding": 3, "is_polar": false, "nearest_neighbours_Å": {"Pd–Si": 2.43, "Au–Si": 2.65}, "neighbours": {"Pd": "7 Si (1 at 2.43, 3 at 2.44 and 3 at 2.58 Å) and 1 Au at 2.70 Å", "Au": "6 Si at 2.65 Å and 2 Pd at 2.70 Å", "Si1": "4 Pd (1 at 2.43 and 3 at 2.44 Å) and 3 Si at 2.68 Å", "Si2": "3 Pd at 2.58 Å and 3 Au at 2.65 Å"}, "shortest_distances_of_other_pairs_Å": {"Pd–Pd": 3.88, "Au–Au": 3.88}, "lowest_mixture_of_other_formulas": [{"formula": "Pd2Si", "space_group": "P-62m", "share_of_atoms": 0.429, "formation_energy_eV_per_atom": -0.683, "structure_is_from": "the Materials Project"}, {"formula": "Si", "share_of_atoms": 0.393}, {"formula": "Au4Si", "space_group": "I-42m", "share_of_atoms": 0.179, "formation_energy_eV_per_atom": -0.019, "structure_is_from": "OQMD"}], "energy_above_that_mixture_meV_per_atom": 152}, "structure": {"cell": {"a": 3.879, "c": 26.36}, "sites": [["Pd", "6c", 0, 0, 0.1024], ["Au", "3a", 0, 0, 0], ["Si", "6c", 0, 0, 0.1944], ["Si", "6c", 0, 0, 0.3871]], "relaxed_in": "r²SCAN", "before_relaxation": {"source": "a guess, made by putting other elements into a known structure and scaling its cell", "space_group": "R-3m", "cell": {"a": 3.992, "c": 25.069}, "sites": [["Pd", "6c", 0, 0, 0.0994], ["Au", "3a", 0, 0, 0], ["Si", "6c", 0, 0, 0.2005], ["Si", "6c", 0, 0, 0.389]]}}, "notes_on_the_results": {"notes": ["DFT reaches this structure both by itself and after a learned potential has taken the relaxation's first steps. No distortion of lower symmetry was looked for, except any that an order of spins or orbitals brings, so the crystal may be unstable against one.", "No lower state came from starting with parallel spins."]}, "run_times": {"relaxation_and_ground_state": ["The learned potential PET-MAD, first guess at the structure, which DFT may not use (7 atoms): 16 s on 4 vCPUs (AMD EPYC).", "r²SCAN single point, 6 runs (7 atoms): from 5 s (100 k-points, spin-polarised) to 11 s (800 k-points) on 4 vCPUs (AMD EPYC), summing to 47 s.", "r²SCAN relaxation, 2 runs (7 atoms): 15 s (196 k-points, 7 steps) and 17 s (432 k-points, 6 steps) on 4 vCPUs (AMD EPYC).", "r²SCAN relaxation (7 atoms, 800 k-points, 4 steps): 8 s on 16 vCPUs (AMD EPYC).", "r²SCAN single point with band energies (7 atoms, 400 k-points, bands at 276 k-points): 7 s on 16 vCPUs (AMD EPYC).", "r²SCAN single point with density of states (7 atoms, 200 k-points, 1,600-point k-mesh for the density of states): 11 s on 4 vCPUs (AMD EPYC).", "r²SCAN+SOC single point with density of states (7 atoms, 200 k-points, 1,600-point k-mesh for the density of states): 13 s on 16 vCPUs (AMD EPYC).", "Together these used 15 vCPU-minutes."]}}